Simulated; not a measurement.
{"formula": "Pd5SnP", "space_group": "P4/mmm", "property": "pair of antisites", "of": {"defect": "Pd and Sn on each other's sites", "charge": 0}, "method": {"name": "r²SCAN supercell, relaxed in a fixed cell", "program": "dft", "known_error": "It wasn't checked against measurement; in our tests larger cells changed it by up to 0.52 eV, and may change it by more where the two atoms aren't neighbours or leave their sites."}, "notes": ["Two nearby atoms of unlike elements, from among Pd and Sn, were exchanged in a supercell of 56 atoms that repeats every 10.5 Å, and all atoms were relaxed in the fixed cell.", "An element's sites are numbered in the order in which the structure lists them.", "The values leave out spin–orbit coupling."], "values": {"energy_to_exchange_two_nearby_atoms_eV": 2.43}, "structure": {"cell": {"a": 3.958, "c": 6.969}, "sites": [["Pd", "1a", 0, 0, 0], ["Pd", "4i", 0, 0.5, 0.2989], ["Sn", "1c", 0.5, 0.5, 0], ["P", "1b", 0, 0, 0.5]], "relaxed_in": "r²SCAN", "starting_structure": "a calculated one from the Materials Project"}, "ground_state": {"method": "r²SCAN", "program": "dft", "energy_above_hull_meV_per_atom": 0, "magnetic_order": "none"}, "notes_on_the_results": {"notes": ["The cheapest pair is Pd2–Sn (2.87 Å), whose exchange takes 2.43 eV.", "The mean distance to the atoms that were nearest to each site goes from 2.43 to 2.81 Å with Sn on Pd2's site (2 P) and from 2.85 to 2.85 Å with Pd on Sn's site (11 Pd and 1 Sn, which end at 2.55 to 3.17 Å). Those atoms are each site's nearest before the swap, and needn't be so afterwards. The distances that shorten by 0.4 Å or more, to under 3.6 Å, are 1 Pd–Pd from 3.96 to 3.27 Å, 1 Pd–Sn from 3.96 to 3.29 Å, 6 Pd–Pd from 3.96 to 3.47 Å and 2 Pd–Pd from 3.96 to 3.56 Å.", "One Pd lies 5.3 Å away, about as far as the supercell reaches, yet its bond to one Sn, which is 5.3 Å from the defect, goes from 2.87 to 3.06 Å. So the distortion may be that of the defect and its copies together, and a lone one's may differ. A learned potential (PET-OMat) gave DFT its first guesses, and found no other low minimum by pushing the atoms around this pair, leaving aside any in which it goes back. Also relaxed: Pd1–Sn (2.80 Å), 0.11 eV higher."]}, "run_times": {"this_property": ["The learned potential PET-OMat, relaxations of a supercell with an antisite pair (56 atoms, 2 defect positions): 34 s on 16 vCPUs (AMD EPYC).", "r²SCAN relaxation in a fixed cell, 3 runs (56 atoms, 16 k-points): from 31 s (4 steps) to 65 s (5 steps) on 16 vCPUs, summing to 2.5 min.", "r²SCAN single point, 6 runs (56 atoms): from 41 s (16 k-points, spin-polarised) to 3.5 min (192 k-points) on 16 vCPUs (AMD EPYC), summing to 9.2 min.", "r²SCAN single point, 2 runs (7 atoms): 6 s (128 k-points) and 21 s (1,536 k-points) on 4 vCPUs (AMD EPYC).", "Together these used 3.3 vCPU-hours.", "Its runs, timed or not, include those on the perfect crystal."]}}